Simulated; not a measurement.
{"formula": "CrAu6Ga", "space_group": "Fmmm", "property": "Mössbauer parameters", "of": {"nucleus": "197Au"}, "method": {"name": "r²SCAN", "program": "dft", "known_error": "Those of linear gold(I) were 11 to 38% too small, and those of square-planar gold(III) up to 1.9 mm/s off, most of all where the measured one is near zero. These runs use the DFT code's usual PAW data, as the ground state did."}, "notes": ["The hyperfine field rests on the calculated magnetic order, leaves out its orbital and dipolar parts, which can be as large, and isn't given as a value. It has hardly been tested at this nucleus, and may be several times off.", "Spin–orbit coupling is left out, which can move the gradients at and beside Au. In our tests it moved some heavy elements' by next to nothing, and Bi's in Bi₂Se₃ by over half.", "The gradients are those of the magnetic state, whose order, uneven filling of the orbitals or slight distortion can give a site a gradient or an asymmetry that the structure's symmetry forbids.", "A range runs over a site's atoms, which the magnetic state makes differ.", "The remaining notes are on the crystal's structure and ground state.", "r²SCAN puts the magnetic metals Cr, Fe and Co too low in energy beside many of their compounds, so one that has been made can seem unstable, most of all where that element is among its competing phases.", "r²SCAN can give a metal moments that are too large, or that the real one lacks, and can choose the wrong order."], "caution": "Some of these results are doubtful; see the notes after them.", "structure": {"cell": {"a": 6.05, "b": 7.238, "c": 12.431}, "sites": [["Cr", "4a", 0, 0, 0], ["Au", "8i", 0, 0, 0.2467], ["Au", "16j", 0.25, 0.25, 0.1177], ["Ga", "4b", 0, 0, 0.5]], "relaxed_in": "r²SCAN", "starting_structure": "a calculated one from the Alexandria database"}, "values": {"sites": {"Au1": {"isomer_shift_mm_per_s": null, "quadrupole_splitting_mm_per_s": -0.4, "Vzz_1e21_V_per_m2": -3.78, "asymmetry": 0.06, "Vzz_axis": "along a (towards a neighbouring Au)", "contact_hyperfine_field_T": null}, "Au2": {"isomer_shift_mm_per_s": null, "quadrupole_splitting_mm_per_s": {"from": 0.55, "to": 0.68}, "Vzz_1e21_V_per_m2": {"from": 5.12, "to": 6.35}, "asymmetry": {"from": 0.11, "to": 0.36}, "contact_hyperfine_field_T": null}}}, "ground_state": {"method": "r²SCAN", "program": "dft", "energy_above_hull_meV_per_atom": 49, "magnetic_order": "antiferromagnetic"}, "notes_on_the_results": {"notes": ["The parameters are for atoms at rest. Velocities are for the γ ray of 77.3 keV. The splitting has the sign of eQVzz, for the ground level's tabulated quadrupole moment Q of +547 mb (Stone, IAEA, INDC(NDS)-0833, 2021). A site's number counts its element's sites in the structure's order.", "At Au1 the isomer shift comes out as −0.19 mm/s.", "At Au1 the calculation gives a contact hyperfine field of size 23.6 T.", "At Au2 the isomer shift comes out as +1.09 to +1.17 mm/s.", "At Au2, a coarser mesh of k-points changes the quadrupole splitting by 0.04 mm/s.", "At Au2 the calculation gives a contact hyperfine field of size 0.0 to 60.5 T.", "By Löwdin's projections in the DFT code, Au1's d orbitals hold 9.76 electrons, and dxy + dx²−y² − (dxz + dyz)/2 − dz² is −0.01, with z along the axis of Vzz; Au2's d orbitals hold 9.70 electrons, and dxy + dx²−y² − (dxz + dyz)/2 − dz² is +0.02, with z along the axis of Vzz. These counts move charge from anions to cations, so they compare only between sites with like neighbours, and to about 0.03 electron. A positive imbalance makes Vzz more positive, but uneven p orbitals, which aren't counted, often outweigh it.", "The isomer shift is against a source in Pt, from the density at the nucleus by a straight line that is fitted to the measured shifts of 12 sites. It misses those by nearly a fifth of their range, so the shift isn't given as a value.", "The remaining notes are on the crystal's structure and ground state.", "In its magnetic order, a distortion shifts atoms by up to 0.02 Å, which is averaged out in the structure that is given."]}, "run_times": {"this_property": ["r²SCAN single point with electric field gradients (32 atoms, 180 k-points, spin-polarised): 2.2 min on 16 vCPUs (AMD EPYC).", "r²SCAN single point with electric field gradients on a coarser k-mesh as a check (32 atoms, 108 k-points, spin-polarised): 3.1 min on 16 vCPUs (Intel Xeon).", "r²SCAN single point (32 atoms, 192 k-points, spin-polarised): 2.7 min on 16 vCPUs (AMD EPYC).", "Together these used 2.1 vCPU-hours."]}}